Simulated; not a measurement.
{"formula": "Li2ZnGeO4", "space_group": "Pmn2_1", "property": "second-order optical susceptibility", "method": {"name": "r²SCAN perturbation theory to third order, for the electrons at low frequency with the ions held", "program": "The DFT code, with our own scripts for the figures over directions", "known_error": "In our tests on 17 crystals with gaps over 1.5 eV in r²SCAN, a main entry was typically 15% from the one measured with infrared light and at worst 3 times it, in NaNO₂, and small entries were far rougher."}, "notes": ["The response has local fields but no excitons, and keeps r²SCAN's own gap, which is about 3.8 eV on its k-mesh, though a mesh can miss the band edges.", "d is half of χ⁽²⁾, in Voigt's notation with x, y and z along a, b and c. Symmetry, and Kleinman's at low frequency, gives the entries that aren't listed, and all change sign in the inverted crystal.", "A powder's d is Kurtz and Perry's root mean square over orientations, which ignores phase matching. The largest d is a size, without its sign.", "Miller's ratio is the powder's d over the cube of the mean linear susceptibility.", "r²SCAN can make the gap of an oxide of Zn far too narrow and the electrons' response too large, as in our tests it made ZnO's d₃₃ three times what Zu et al. (arXiv:2304.14532) measured.", "The remaining notes are on the crystal's structure and ground state.", "The gap in r²SCAN is typically 20 to 30% too narrow, by our tests."], "structure": {"cell": {"a": 6.229, "b": 5.466, "c": 5.024}, "sites": [["Li", "4b", 0.2491, 0.1663, 0], ["Zn", "2a", 0, 0.3329, 0.4984], ["Ge", "2a", 0, 0.6701, 0.9941], ["O", "2a", 0, 0.3643, 0.1062], ["O", "2a", 0, 0.6699, 0.6437], ["O", "4b", 0.2307, 0.8248, 0.1091]], "relaxed_in": "r²SCAN", "starting_structure": "a calculated one from the Materials Cloud three-dimensional crystals database, as copied in the data set Massive Atomic Diversity"}, "values": {"powder_d_pm_per_V": 0.57, "largest_d_with_pump_and_harmonic_polarised_alike_pm_per_V": 1.37, "light_polarised_for_that_d": "along c", "d_pm_per_V": {"d33": 1.37, "d32": -0.36, "d31": -0.2}, "refractive_indices_for_light_polarised": {"along a": 1.794, "along b": 1.713, "along c": 1.775}, "miller_ratio_pm_per_V": 0.061}, "ground_state": {"method": "r²SCAN", "program": "dft", "energy_above_hull_meV_per_atom": 0, "magnetic_order": "none"}, "run_times": {"this_property": ["r²SCAN DFPT Raman tensors and χ⁽²⁾ with their ground state (16 atoms, 3×3×3 k-mesh, 100-point k-mesh for the density and further k-points of its own for the field's response): 40 s on 16 vCPUs (AMD EPYC)."]}}